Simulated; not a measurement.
{"formula": "CuMn2Fe3(PO4)6", "space_group": "P1", "property": "refractive index and optical absorption", "method": {"name": "r²SCAN+U by independent particles, moved to HSE06's gap, without excitons, local fields, phonons or spin–orbit coupling", "program": "dft", "known_error": "We have no test on magnets, and in our tests on 54 other crystals with direct gaps over 1.2 eV, it missed the refractive index measured below the gap by 3% on average."}, "notes": ["HSE06 can hold up moments and open a false gap in a compound that is really a metal, as many with one d electron or a mixed valence are.", "The onsets share the error of HSE06's gap. In our tests on 44 magnetic insulators of 3d metals, HSE06 missed the measured gap, mostly an edge of absorption, by 0.7 eV on average, and was usually too wide.", "Coordinates of k are in the reciprocal axes of the conventional cell.", "The remaining notes are on the crystal's structure and ground state.", "r²SCAN binds monovalent Cu in oxides too weakly against divalent Cu and the metal, by about 0.1 eV for each Cu atom in our test against measurement. So it makes Cu₂O unstable against CuO and Cu, though the real one is stable.", "r²SCAN+U can choose the wrong magnetic order, or give one to a crystal that really has none.", "With a U, an order of the d orbitals can distort a crystal far more than it really does."], "caution": "Some of these results are doubtful; see the notes after them.", "values": {"refractive_index_at_long_wavelengths": 2.05, "electronic_permittivity": 4.21, "refractive_index_at_589_nm": 2.47, "refractive_index_at_589_nm_by_polarisation": {"at 59° from c": 2.27, "at 33° from c": 2.47, "at 14° from b": 2.68}, "birefringence_at_long_wavelengths": 0.147, "birefringence_at_589_nm": 0.419, "abbe_number": null, "onset_of_direct_absorption_at_1_per_μm_eV": 1.62, "onset_above_band_gap_eV": 0.09, "onset_of_direct_absorption_at_10_per_μm_eV": 2.11, "direct_absorption_at_589_nm_per_μm": 9.5, "efficiency_of_an_ideal_solar_cell_0.5_μm_thick_by_direct_absorption_percent": 28.4}, "structure": {"cell": {"a": 8.196, "b": 8.207, "c": 8.537, "alpha": 93.37, "beta": 117.77, "gamma": 116.98}, "sites": [["Cu", "1a", 0, 0, 0], ["Mn", "1a", 0.3002, 0.3636, 0.6624], ["Mn", "1a", 0.3004, 0.8662, 0.1602], ["Fe", "1a", 0.0024, 0.5059, 0.4999], ["Fe", "1a", 0.6003, 0.7272, 0.3233], ["Fe", "1a", 0.601, 0.2245, 0.8262], ["P", "1a", 0.0892, 0.9261, 0.6977], ["P", "1a", 0.0965, 0.4074, 0.9131], ["P", "1a", 0.5041, 0.3191, 0.4124], ["P", "1a", 0.5141, 0.8048, 0.632], ["P", "1a", 0.7775, 0.1086, 0.1958], ["P", "1a", 0.828, 0.6223, 0.1282], ["O", "1a", 0.0061, 0.7792, 0.1011], ["O", "1a", 0.1035, 0.7622, 0.6283], ["O", "1a", 0.1306, 0.2538, 0.984], ["O", "1a", 0.1342, 0.9282, 0.8952], ["O", "1a", 0.1441, 0.423, 0.7549], ["O", "1a", 0.2643, 0.6125, 0.0729], ["O", "1a", 0.2741, 0.1302, 0.725], ["O", "1a", 0.3282, 0.5982, 0.6006], ["O", "1a", 0.3376, 0.1151, 0.2536], ["O", "1a", 0.4594, 0.3057, 0.572], ["O", "1a", 0.469, 0.8057, 0.4359], ["O", "1a", 0.4728, 0.4744, 0.3438], ["O", "1a", 0.5052, 0.9675, 0.7103], ["O", "1a", 0.5948, 0.9511, 0.22], ["O", "1a", 0.635, 0.4706, 0.9319], ["O", "1a", 0.6583, 0.1869, 0.0616], ["O", "1a", 0.7222, 0.8125, 0.77], ["O", "1a", 0.7319, 0.3635, 0.483], ["O", "1a", 0.7364, 0.7029, 0.2038], ["O", "1a", 0.8692, 0.3647, 0.8396], ["O", "1a", 0.8696, 0.0231, 0.1267], ["O", "1a", 0.8774, 0.9087, 0.5595], ["O", "1a", 0.9541, 0.5513, 0.2674], ["O", "1a", 0.9676, 0.2593, 0.3949]], "relaxed_in": "r²SCAN+U (U = 1.7 eV on Mn and 2.5 eV on Fe)", "starting_structure": "a calculated one from the Materials Project"}, "ground_state": {"method": "r²SCAN+U", "program": "dft", "energy_above_hull_meV_per_atom": 75, "magnetic_order": "ferrimagnetic"}, "notes_on_the_results": {"notes": ["Every transition is moved up by 1.09 eV, which makes the least direct gap 1.55 eV, as in HSE06. That is also its band gap, to within 0.02 eV.", "The transition across r²SCAN+U's least direct gap, at the zone-boundary point k = (0.5, −0.5, 0), is weak: its Kane energy 2|p|²/m is 0.01 eV, as a mean over polarisations. No transition at that point up to 3.0 eV higher has a mean Kane energy of 1 eV.", "Some polarisation reaches 1 per μm at 1.57 eV, and at 1.68 eV all of them do, a spread of 0.12 eV. The first polarisation lies at 38° from c and the last at 8° from b, 76° apart.", "Up to 9 eV, the mean ε₂, smoothed by 0.1 eV, has peaks of 3.0 at 2.5 eV and 2.3 at 4.3 eV.", "Light of 589 nm lies above the direct gap, so the index there is the real part of a complex one, which we haven't tested and which can change fast with the wavelength. The mean index doesn't rise from 656 nm to 486, where it is 2.40 and 2.03, so it has no Abbe number.", "Sunlight (AM1.5G) offers 28.0 mA/cm² above the band gap of 1.53 eV, of which a film 500 nm thick on a mirror, with no reflection at its front, absorbs 25.1. With only the radiative loss of a perfect absorber with that gap, a film's efficiency would be 28.4%. That is as uncertain as the absorption near the edge.", "The shift exceeds the gap that it corrects, so the strength of the absorption near the edge is uncertain. Where that absorption is strong, the index is uncertain too, even at long wavelengths. In a magnet one shift for all transitions is crude, and those within an ion's own shell, which colour many such crystals, are missing.", "The remaining notes are on the crystal's structure and ground state.", "The crystal's relaxation began in space group R3 with 36 atoms in the primitive cell, and didn't keep that symmetry.", "The crystal has moments on Cu, which has no U, and in our tests on such compounds the gap in r²SCAN+U was typically a third of HSE06's."]}, "run_times": {"this_property": ["HSE06 single point with band energies (36 atoms, 3×3×3 k-mesh, bands at 8 k-points, spin-polarised): 1.9 min on 32 vCPUs (AMD EPYC).", "r²SCAN+U single point with independent-particle optics (36 atoms, 120 k-points, 60-point k-mesh for the optics, 263 bands, k·p interpolation between the k-points, spin-polarised): 5.6 min on 16 vCPUs (AMD EPYC).", "r²SCAN+U single point with independent-particle optics (36 atoms, 120 k-points, 1 k-point for the optics, 66 empty bands, spin-polarised): 6.0 min on 16 vCPUs (AMD EPYC).", "Together these used 4.1 vCPU-hours."]}}